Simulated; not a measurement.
{"formula": "LaIrPdSn2", "space_group": "P2_1/m", "property": "Mössbauer parameters", "of": {"nucleus": "119Sn"}, "method": {"name": "r²SCAN", "program": "dft", "known_error": "In our tests its isomer shifts missed 27 measured ones by 0.12 mm/s on average, and its splittings were typically a quarter off, and too large for tin(II)."}, "notes": ["The parameters are for atoms at rest. Velocities are for the γ ray of 23.87 keV. The splitting has the sign of eQVzz, for the excited level's tabulated quadrupole moment Q of −132 mb (Stone, IAEA, INDC(NDS)-0833, 2021). A site's number counts its element's sites in the structure's order.", "The isomer shift is against CaSnO₃ or SnO₂, from the density at the nucleus by a straight line that is fitted to the measured shifts of 27 sites. How well it ranks similar crystals hasn't been tested.", "Spin–orbit coupling is left out, which can move the gradients at and beside Ir and Sn. In our tests it moved some heavy elements' by next to nothing, and Bi's in Bi₂Se₃ by over half."], "values": {"sites": {"Sn1": {"isomer_shift_mm_per_s": 1.69, "quadrupole_splitting_mm_per_s": 0.52, "Vzz_1e21_V_per_m2": -6.23, "asymmetry": 0.11, "Vzz_axis": "at 20° to its shortest bond (to Ir)"}, "Sn2": {"isomer_shift_mm_per_s": 1.57, "quadrupole_splitting_mm_per_s": 0.52, "Vzz_1e21_V_per_m2": -6.3, "asymmetry": 0.06, "Vzz_axis": "at 60° to its shortest bond (to Ir)"}}, "mean_isomer_shift_mm_per_s": 1.63}, "structure": {"cell": {"a": 4.671, "b": 4.641, "c": 10.362, "beta": 92.09}, "sites": [["La", "2e", 0.2386, 0.25, 0.2525], ["Ir", "2e", 0.2645, 0.25, 0.6277], ["Pd", "2e", 0.7957, 0.25, 0.0017], ["Sn", "2e", 0.2832, 0.25, 0.8767], ["Sn", "2e", 0.7539, 0.25, 0.5007]], "relaxed_in": "r²SCAN", "starting_structure": "a calculated one from the Open Quantum Materials Database"}, "ground_state": {"method": "r²SCAN", "program": "dft", "energy_above_hull_meV_per_atom": 0, "magnetic_order": "none"}, "notes_on_the_results": {"notes": ["By Löwdin's projections, Sn1's valence shell holds 1.39 s and 2.86 p electrons, of which the p orbital along the axis of Vzz holds 0.96 electrons, and the two across it 0.95 each on average; Sn2's valence shell holds 1.34 s and 2.74 p electrons, of which the p orbital along the axis of Vzz holds 1.00 electrons, and the two across it 0.87 each on average. These counts move charge from anions to cations, so they compare only between sites with like neighbours, and to about 0.03 electron. In our tests an imbalance of under 0.2 electron followed the gradient poorly. In a few test crystals an s electron was worth about +3.6 mm/s of shift, and a p electron −0.4."]}, "run_times": {"this_property": ["r²SCAN single point with electric field gradients, 2 runs (10 atoms): 26 s (864 k-points) and 42 s (1,728 k-points) on 16 vCPUs (AMD EPYC).", "r²SCAN single point (10 atoms, 432 k-points): 21 s on 16 vCPUs (AMD EPYC).", "Together these used 24 vCPU-minutes."]}}